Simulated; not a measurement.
{"formula": "La3CuSiS7", "space_group": "P6_3", "property": "Seebeck coefficient against doping and temperature", "of": {"carriers": "electrons"}, "method": {"name": "Boltzmann equation at a constant relaxation time, on r²SCAN's bands with spin–orbit coupling", "program": "The DFT code and BoltzTraP2 26.3.1", "known_error": "In our only tests with gaps over 1 eV in r²SCAN, on three oxides and TiCoSb, whose gaps reach 2.2 eV, it fell short of all 14 measured coefficients, typically by a third. Our checks add no k-points between the lines that a note describes, so a value can occasionally be off by several times what they show, above all where many bands cross near an edge, as in a supercell."}, "notes": ["Each mass is that of one parabolic band with as many electrons and the same conductivity or Seebeck coefficient.", "The values without an axis are for grains of all orientations side by side.", "While one sign of carrier conducts, the coefficient depends on how the relaxation time changes with energy, and not on its length. The second set of values has scattering in proportion to the density of states, which in doped crystals missed measurements by more, nearly always falling short, and sometimes had the wrong sign.", "The highest power factor is sought among the dopings of 10¹⁷ to 10²¹ per cm³ that give the coefficient the carriers' own sign, and leave the Fermi level within 0.5 eV of the gap.", "Doping only moves the Fermi level in the static crystal's bands, which is crude at 10²¹ per cm³. Phonon drag and polarons are left out, and whether the crystal can be so doped or so heated isn't calculated.", "The remaining notes are on the crystal's structure and ground state.", "r²SCAN puts Cu's and Ag's filled d levels too high, so such a compound's gap is typically 0.6 to 1.1 eV too narrow, and can close."], "structure": {"cell": {"a": 10.358, "c": 5.851}, "sites": [["La", "6c", 0.1233, 0.3568, 0], ["Cu", "2a", 0, 0, 0.0223], ["Si", "2b", "1/3", "2/3", 0.4138], ["S", "2b", "1/3", "2/3", 0.7732], ["S", "6c", 0.0843, 0.2466, 0.5135], ["S", "6c", 0.1161, 0.5899, 0.2752]], "relaxed_in": "r²SCAN", "starting_structure": "a calculated one from the Materials Project"}, "values": {"net_doping_per_cm3": [1e+18, 1e+19, 1e+20, 1e+21], "seebeck_coefficient_microvolt_per_K": {"300 K": [-548, -351, -164, -17], "600 K": [-617, -419, -222, -36], "900 K": [-649, -450, -252, -55]}, "seebeck_coefficient_with_scattering_by_density_of_states_microvolt_per_K": {"300 K": [-504, -309, -139, -19], "600 K": [-600, -403, -212, -42], "900 K": [-642, -444, -248, -57]}, "seebeck_coefficient_by_axis_microvolt_per_K": {"a": {"300 K": [-537, -340, -153, -5], "600 K": [-602, -404, -207, -13], "900 K": [-631, -432, -233, -28]}, "c": {"300 K": [-560, -363, -175, -23], "600 K": [-630, -432, -234, -48], "900 K": [-662, -463, -264, -67]}}, "conductivity_over_relaxation_time_1e18_per_ohm_m_s": {"300 K": [0.027, 0.27, 2.5, 18], "600 K": [0.024, 0.23, 2.3, 17], "900 K": [0.021, 0.21, 2.1, 16]}, "conductivity_over_relaxation_time_by_axis_1e18_per_ohm_m_s": {"a": {"300 K": [0.02, 0.2, 1.8, 9.2], "600 K": [0.016, 0.16, 1.5, 8.5], "900 K": [0.013, 0.13, 1.3, 7.6]}, "c": {"300 K": [0.04, 0.4, 3.9, 35], "600 K": [0.039, 0.39, 3.8, 34], "900 K": [0.037, 0.37, 3.7, 32]}}, "undoped_seebeck_coefficient_microvolt_per_K": {"900 K": -961}, "undoped_seebeck_coefficient_with_scattering_by_density_of_states_microvolt_per_K": {"900 K": -1151}, "undoped_seebeck_coefficient_by_axis_microvolt_per_K": {"a": {"900 K": -798}, "c": {"900 K": -1094}}, "undoped_conductivity_over_relaxation_time_1e18_per_ohm_m_s": {"900 K": 3.6e-05}, "undoped_conductivity_over_relaxation_time_by_axis_1e18_per_ohm_m_s": {"a": {"900 K": 2.4e-05}, "c": {"900 K": 5.9e-05}}, "undoped_carriers_of_each_sign_per_cm3": {"900 K": 1500000000000000.0}, "fermi_level_above_the_conduction_band_bottom_eV": {"300 K": [-0.1, -0.04, 0.03, 0.25], "600 K": [-0.26, -0.14, -0.01, 0.25], "900 K": [-0.43, -0.25, -0.06, 0.25]}, "conductivity_mass_in_electron_masses": {"300 K": [1.1, 1.1, 1.1, 1.6], "600 K": [1.2, 1.2, 1.2, 1.7], "900 K": [1.3, 1.3, 1.4, 1.8]}, "seebeck_mass_in_electron_masses": {"300 K": [1.5, 1.5, 1.5, 0.55], "600 K": [1.3, 1.3, 1.3, 0.6], "900 K": [1.1, 1.1, 1.1, 0.62]}, "highest_power_factor_over_relaxation_time_1e10_W_per_m_K2_s": {"300 K": 6.8, "600 K": 12, "900 K": 15}, "doping_at_that_power_factor_per_cm3": {"300 K": 1e+20, "600 K": 2e+20, "900 K": 2e+20}, "seebeck_coefficient_at_that_power_factor_microvolt_per_K": {"300 K": -159, "600 K": -177, "900 K": -182}, "gap_of_these_bands_eV": 2.01}, "ground_state": {"method": "r²SCAN", "program": "dft", "energy_above_hull_meV_per_atom": 0, "magnetic_order": "none"}, "notes_on_the_results": {"notes": ["The bands have a gap of 2.01 eV, against a gap of 2.03 eV without spin–orbit coupling. r²SCAN puts empty f bands too low and filled ones too high, so these results would be unreliable if the narrow f bands of La lay near a band edge, which this calculation doesn't tell.", "Within 0.3 eV of their bottom, the conduction bands have minima at K (2 valleys). Valleys with a barrier of under 15 meV between them count as one. Where two bands cross, the interpolation can make the crossing look like a valley.", "The sums count the calculated bands' states within 1.2 eV of the band edges, with BoltzTraP2's limit on the Fermi function's argument (fd._FD_XMAX) set to 60. For the second set, our script finds the mean squared velocity at each energy in bins of 0.005 meV, on up to eight randomly shifted k-meshes.", "BoltzTraP2 interpolated the bands from 262 k-points that symmetry leaves distinct, and misses further points near the edges by about 2 meV. The crystal's lattice planes lie up to 9.0 Å apart, so each k-point near a band edge was put on a line of 16 across the zone, at right angles to those planes. As a check, the sums were repeated with lines of half as many, with other random shifts. That changes the given tables of Seebeck coefficients and conductivities by 1% or less, with a coefficient's size taken as at least 86 μV/K and at most 500.", "The undoped values hang on the gap, and the coefficient above all on the assumption that electrons and holes have the same relaxation time. At 900 K they hold only for a perfect crystal, since a real one's defects can outnumber so few carriers. At 300 and 600 K so few carriers cross the gap that they aren't given."]}, "run_times": {"this_property": ["r²SCAN+SOC single point with band energies, 2 runs (24 atoms, 36 k-points): 55 s (bands at 16 k-points) and 2.5 min (bands at 75 k-points) on 16 vCPUs (AMD EPYC).", "r²SCAN+SOC single point with band energies, 2 runs (24 atoms, 36 k-points): 4.0 min (bands at 107 k-points) and 7.8 min (bands at 106 k-points) on 16 vCPUs (Intel Xeon).", "BoltzTraP2, band interpolation and Boltzmann transport, 2 runs (24 atoms, 50 bands): 32 s (262 irreducible k-points) and 33 s (90 irreducible k-points) on 4 vCPUs (Intel Xeon).", "BoltzTraP2, band interpolation and search for valleys (24 atoms, 50 bands, 55 irreducible k-points): 3 s on 4 vCPUs (AMD EPYC).", "Together these used 4.1 vCPU-hours."]}}